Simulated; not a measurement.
{"formula": "V5Mo2Ir", "space_group": "I4/mmm", "property": "electric field gradients and quadrupole couplings", "method": {"name": "r²SCAN", "program": "dft", "known_error": "In our tests on 74 crystals, 83 quadrupole couplings of various elements lay typically 10% from the measured ones, and within 25% four times in five, though small ones can be far off."}, "notes": ["Spin–orbit coupling is left out, which can move the gradients at and beside Ir. In our tests it moved some heavy elements' by next to nothing, and Bi's in Bi₂Se₃ by over half."], "caution": "Some of these results are doubtful; see the notes after them.", "structure": {"cell": {"a": 6.038, "c": 6.052}, "sites": [["V", "2a", 0, 0, 0], ["V", "8f", 0.25, 0.25, 0.25], ["Mo", "4c", 0, 0.5, 0], ["Ir", "2b", 0, 0, 0.5]], "relaxed_in": "r²SCAN", "starting_structure": "a calculated one from the Alexandria database"}, "values": {"sites": null}, "ground_state": {"method": "r²SCAN", "program": "dft", "energy_above_hull_meV_per_atom": 16, "magnetic_order": "none"}, "notes_on_the_results": {"notes": ["The gradients are for atoms at rest. Vzz is the tensor's principal value of largest size, in 10²¹ V/m², and η its asymmetry. C_Q is the size of eQVzz/h, for ¹⁹¹Ir, which has spin 3/2 and Q = +816 mb (Stone, IAEA, INDC(NDS)-0833, 2021). A site's number counts its element's sites in the structure's order. None is given as a value, since a gradient at Ir didn't settle.", "The gradient at Ir didn't settle, since its Vzz of about −0.28 changes by 0.08 on a coarser mesh of k-points.", "Vzz at other sites: V1 +3.35, V2 −0.37, Mo +7.38.", "At another element's site that isn't called unsure, a coarser mesh of k-points may change the gradient by up to a quarter, or by 0.04 × 10²¹ V/m² where it is small."]}, "run_times": {"this_property": ["r²SCAN single point with electric field gradients (8 atoms, 16×16×16 k-mesh, 800 eV cutoff): 35 s on 16 vCPUs (AMD EPYC).", "r²SCAN single point with electric field gradients (8 atoms, 12×12×12 k-mesh, 800 eV cutoff): 56 s on 4 vCPUs (AMD EPYC).", "Together these used 13 vCPU-minutes."]}}